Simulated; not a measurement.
{"formula": "LuMnO3", "space_group": "P6_3cm", "property": "relaxed structure and ground state", "method": {"name": "AM05", "program": "VASP 6.6.1", "in_general": "The crystal is relaxed with density functional theory in VASP, a plane-wave PAW code, using AM05, a GGA functional, with spin. DFT starts from a learned potential's guess (PET-MAD or PET-OMat) where that lies near the starting structure, and from the starting structure too where the guess goes far. A few collinear magnetic orders are tried wherever a moment survives, and the relaxation keeps the starting symmetry unless such an order lowers it. All this is at 0 K, for perfectly ordered crystals, without zero-point energy, spin–orbit coupling, a Hubbard U or long-range dispersion forces. VASP gives the energies, forces and stresses, and our own optimiser moves the atoms and the cell, with the stress corrected for the finite cutoff."}, "values": {"volume_Å3_per_atom": 11.72, "density_g_per_cm3": 7.87, "band_gap_eV": 0.53, "least_direct_gap_eV": 0.54, "magnetic_order": "ferrimagnetic", "net_spin_moment_μB_per_formula_unit": 1.33, "largest_atomic_spin_moment_μB": 3.01}, "structure": {"cell": {"a": 5.972, "c": 11.385}, "sites": [["Lu", "2a", 0, 0, 0], ["Lu", "4b", "1/3", "2/3", 0.0499], ["Mn", "6c", 0.3338, 0, 0.2786], ["O", "2a", 0, 0, 0.3026], ["O", "4b", "1/3", "2/3", 0.2579], ["O", "6c", 0.3028, 0, 0.115], ["O", "6c", 0.3629, 0, 0.4418]], "relaxed_in": "AM05", "starting_structure": "a measured one from the Crystallography Open Database", "before_relaxation": {"space_group": "P6_3cm", "cell": {"a": 6.038, "c": 11.361}, "sites": [["Lu", "2a", 0, 0, 0], ["Lu", "4b", "1/3", "2/3", 0.0436], ["Mn", "6c", 0.3355, 0, 0.2747], ["O", "2a", 0, 0, 0.3024], ["O", "4b", "1/3", "2/3", 0.2549], ["O", "6c", 0.307, 0, 0.1097], ["O", "6c", 0.3614, 0, 0.4377]]}}, "measured": ["Measured at 293 K: a = 6.038 Å and c = 11.361 Å (Acta Crystallographica E, 2001; COD 2200582). The relaxed volume is 2.0% smaller. In the measured cell, the relaxed fractional coordinates put every atom within 0.05 Å of its measured place."], "notes_on_the_results": {"notes": ["Relaxed LuMnO₃: space group P6_3cm, 30 atoms in the primitive cell, 11.72 Å³ per atom, 7.87 g/cm³", "Neighbours: Lu1 and Lu2 have 7 O at 2.22 to 2.37 Å. Mn has 5 O (2 at 1.87, 2 at 2.00 and 1 at 2.01 Å) [MnO₅ trigonal bipyramid]. O1 and O2 have 3 Mn at 2.00 to 2.01 Å and 1 Lu at 2.25 to 2.37 Å. O3 and O4 have 1 Mn at 1.87 Å and 3 Lu at 2.22 to 2.27 Å. The shortest Lu–Mn distance is 3.21 Å, Mn–Mn 3.45 Å and Lu–Lu 3.45 Å.", "Elemental O couldn't be calculated in AM05, so there is no formation energy.", "Magnetism: undecided, since the lowest states are too close to rank with confidence. One has opposed spins and no net moment, and the results here are for another, which is ferrimagnetic, with a net moment of 1.33 μB per formula unit (μ₀M = 0.265 T). Spins are opposed in 2/3 of the Mn–Mn pairs at 3.45 Å. The moments within atomic spheres, whose radii are about 0.4 of each atom's shortest bond and so grow with it, are Mn 3.01 and −2.88; O4 0.03 and −0.03 μB.", "This is the lowest state found from 11 collinear starts. On the structure relaxed from parallel spins, rougher runs with fewer k-points give the states these energies in meV per Mn, by the share of Mn–Mn pairs that are opposed: this order (2/3 at 3.48 Å and 2/9 at 6.02 Å), −83; 2/3 at 3.48 Å and 28% at 6.02 Å, −83; 2/3 at 3.48 Å and 2/3 at 6.02 Å, −77; 4/9 at 3.48 Å and 72% at 6.02 Å, −53; parallel, 0. With each relaxed and with the full k-points, this state lies 92 meV per Mn below parallel spins. The list leaves out further states, from −44 up. In the list, the state at 0 is a metal.", "Band gap (AM05): 0.53 eV, indirect, from a point near k = (0.28, 0, 0.07) to Γ. Both edges belong to the majority spin. The least direct gap within one spin is 0.54 eV, at Γ. Here k is in the reciprocal axes of the conventional cell."], "on_the_method": {"caveats": ["Its ground state is ferrimagnetic by opposed spins, unequal in size or number, on sites that are all alike in the starting structure."]}}, "run_times": {"this_calculation": ["VASP, AM05 single point, 19 runs (spin-polarised): from 2.7 min (30 atoms, 18 k-points, light settings) to 65 min (60 atoms, 54 k-points) on 32 vCPUs, summing to 4.7 h.", "The learned potential PET-OMat, finite-difference Hessian to precondition DFT's relaxation, 5 runs: from 9 s (30 atoms) to 21 s (60 atoms) on 4 vCPUs (AMD EPYC), summing to 81 s.", "VASP, AM05 relaxation, 5 runs (spin-polarised): from 13 min (30 atoms, 75 k-points, 4 steps) to 2.3 h (60 atoms, 54 k-points, 3 steps) on 32 vCPUs (AMD EPYC), summing to 5.1 h.", "VASP, AM05 single point with band energies (30 atoms, 108 k-points, bands at 131 k-points, spin-polarised): 49 min on 32 vCPUs (AMD EPYC).", "Together these used 339 vCPU-hours."]}}